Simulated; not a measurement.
{"series": "The ions of Ru(MeCp)₂₋ₙHₙ, in the gas", "what_changes": "the number of MeCp ligands that H replaces, n", "about": "These values are gathered from the members' own records, and the series may have further members that aren't given here. A pair of members is compared in the methods that have both. The methods disagree on it if two put it in opposite orders, each by more than any stated margin, and it's otherwise too close to tell if one is within that margin. Signs are counted likewise. A percentage is null where the mean size is within the margin. Agreement between methods doesn't show that they're right.", "quantities": [{"quantity": "the vertical ionisation energy, in eV", "methods_and_checks": ["Single points in PySCF, in a triple-zeta basis with diffuse functions (quadruple zeta for CCSD(T)), on ωB97X-D3(BJ) structures, with a shared spin–orbit shift and, unless the value is vertical, zero-point energy. A member may never have been made. The check that follows covers only the members that are marked as within it. On 24 measured vertical ionisation energies of transition metals' compounds (d⁰ and d¹⁰ halides and oxides, metallocenes and two carbonyls), ωB97M-V is off by a mean of 0.22 eV (2.3%), which passes the limit of 5% that was set beforehand, as do its trends."], "members": [{"member": "Ru(MeCp)2", "note": "It's within the check. In PBE0-D3(BJ) and r²SCAN-D4, Ru(MeCp)2⁺ at the neutral's structure slid away from the electronic state that it started in.", "ωB97M-V": 7.12, "PBE0-D3(BJ)": 7.01, "r²SCAN-D4": 7.03, "B2GP-PLYP-D3(BJ)": 7.27}, {"member": "Ru(MeCp)H", "ωB97M-V": 7.25, "PBE0-D3(BJ)": 7.16, "r²SCAN-D4": 7.14, "B2GP-PLYP-D3(BJ)": 7.32, "CCSD(T)": 7.38}, {"member": "RuH2", "ωB97M-V": 8.36, "PBE0-D3(BJ)": 8.32, "r²SCAN-D4": 8.37, "B2GP-PLYP-D3(BJ)": 8.35, "CCSD(T)": 8.29}], "agreement": {"margin": 0.05, "all methods": {"on_each_member's_sign": {"agree": 3, "disagree": 0}, "on_each_pair's_order": {"agree": 2, "disagree": 0, "too_close_to_tell": 1}}, "PBE0-D3(BJ) against ωB97M-V": {"on_each_member's_sign": {"agree": 3, "disagree": 0}, "on_each_pair's_order": {"agree": 3, "disagree": 0}, "mean_difference": -0.08, "mean_absolute_difference_as_percent_of_the_mean_size": 1.1, "mean_absolute_difference_in_changes_between_members_as_percent_of_their_mean_size": 5.6}, "r²SCAN-D4 against ωB97M-V": {"on_each_member's_sign": {"agree": 3, "disagree": 0}, "on_each_pair's_order": {"agree": 3, "disagree": 0}, "mean_difference": -0.0633, "mean_absolute_difference_as_percent_of_the_mean_size": 0.9, "mean_absolute_difference_in_changes_between_members_as_percent_of_their_mean_size": 9.7}, "B2GP-PLYP-D3(BJ) against ωB97M-V": {"on_each_member's_sign": {"agree": 3, "disagree": 0}, "on_each_pair's_order": {"agree": 2, "disagree": 0, "too_close_to_tell": 1}, "mean_difference": 0.07, "mean_absolute_difference_as_percent_of_the_mean_size": 1.0, "mean_absolute_difference_in_changes_between_members_as_percent_of_their_mean_size": 12.9}, "CCSD(T) against ωB97M-V": {"on_each_member's_sign": {"agree": 2, "disagree": 0}, "on_each_pair's_order": {"agree": 1, "disagree": 0}, "mean_difference": 0.03, "mean_absolute_difference_as_percent_of_the_mean_size": 1.3, "mean_absolute_difference_in_changes_between_members_as_percent_of_their_mean_size": 18.0}}}, {"quantity": "the adiabatic ionisation energy, in eV", "methods_and_checks": ["Single points in PySCF, in a triple-zeta basis with diffuse functions (quadruple zeta for CCSD(T)), on ωB97X-D3(BJ) structures, with a shared spin–orbit shift and, unless the value is vertical, zero-point energy. A member may never have been made. Each ion has the lowest form that any start reached. Other isomers weren't searched for, and may lie lower. The check that follows covers only the members that are marked as within it. On 23 measured adiabatic ionisation energies of transition metals' compounds (small oxides, carbonyls, Cp compounds and three monofluorides), ωB97M-V is off by a mean of 0.22 eV (2.9%), which passes the limit of 5% that was set beforehand, as do its trends."], "members": [{"member": "Ru(MeCp)2", "ωB97M-V": 6.92, "PBE0-D3(BJ)": 6.88, "r²SCAN-D4": 6.85, "B2GP-PLYP-D3(BJ)": 7.07}, {"member": "Ru(MeCp)H", "ωB97M-V": 6.94, "PBE0-D3(BJ)": 6.87, "r²SCAN-D4": 6.83, "B2GP-PLYP-D3(BJ)": 7.0, "CCSD(T)": 7.07}, {"member": "RuH2", "note": "RuH2⁺ has 1 new H–H contact at a bonding distance (0.82 Å). So this value isn't comparable with an intact ion's.", "ωB97M-V": 7.32, "PBE0-D3(BJ)": 7.45, "r²SCAN-D4": 7.69, "B2GP-PLYP-D3(BJ)": 7.34, "CCSD(T)": 7.42}], "agreement": {"margin": 0.05, "all methods": {"on_each_member's_sign": {"agree": 3, "disagree": 0}, "on_each_pair's_order": {"agree": 2, "disagree": 0, "too_close_to_tell": 1}}, "PBE0-D3(BJ) against ωB97M-V": {"on_each_member's_sign": {"agree": 3, "disagree": 0}, "on_each_pair's_order": {"agree": 2, "disagree": 0, "too_close_to_tell": 1}, "mean_difference": 0.00667, "mean_absolute_difference_as_percent_of_the_mean_size": 1.1, "mean_absolute_difference_in_changes_between_members_as_percent_of_their_mean_size": 50.0}, "r²SCAN-D4 against ωB97M-V": {"on_each_member's_sign": {"agree": 3, "disagree": 0}, "on_each_pair's_order": {"agree": 2, "disagree": 0, "too_close_to_tell": 1}, "mean_difference": 0.0633, "mean_absolute_difference_as_percent_of_the_mean_size": 2.6, "mean_absolute_difference_in_changes_between_members_as_percent_of_their_mean_size": 120.0}, "B2GP-PLYP-D3(BJ) against ωB97M-V": {"on_each_member's_sign": {"agree": 3, "disagree": 0}, "on_each_pair's_order": {"agree": 2, "disagree": 0, "too_close_to_tell": 1}, "mean_difference": 0.0767, "mean_absolute_difference_as_percent_of_the_mean_size": 1.1, "mean_absolute_difference_in_changes_between_members_as_percent_of_their_mean_size": 32.5}, "CCSD(T) against ωB97M-V": {"on_each_member's_sign": {"agree": 2, "disagree": 0}, "on_each_pair's_order": {"agree": 1, "disagree": 0}, "mean_difference": 0.115, "mean_absolute_difference_as_percent_of_the_mean_size": 1.6, "mean_absolute_difference_in_changes_between_members_as_percent_of_their_mean_size": 7.9}}}, {"quantity": "the adiabatic electron affinity, in eV", "methods_and_checks": ["Single points in PySCF, in a triple-zeta basis with diffuse functions (quadruple zeta for CCSD(T)), on ωB97X-D3(BJ) structures, with a shared spin–orbit shift and, unless the value is vertical, zero-point energy. A member may never have been made. Each ion has the lowest form that any start reached. Other isomers weren't searched for, and may lie lower. The check that follows covers only the members that are marked as within it. On 36 measured adiabatic electron affinities of transition metals' compounds (mostly oxides and carbonyls, with only two halides), ωB97M-V is off by a mean of 0.20 eV (9.8%), which passes the limit of 12% that was set beforehand, as do its trends."], "members": [{"member": "Ru(MeCp)2", "note": "No form of Ru(MeCp)2⁻ was found that holds its electron and lies less than 1 eV above Ru(MeCp)2, in ωB97X-D3(BJ) and without zero-point energy."}, {"member": "Ru(MeCp)H", "note": "The quartet of Ru(MeCp)H⁻ lies too close to its doublet to be sure of its spin. "}, {"member": "RuH2", "ωB97M-V": 1.06, "PBE0-D3(BJ)": 0.87, "r²SCAN-D4": 0.85, "B2GP-PLYP-D3(BJ)": 0.98, "CCSD(T)": 1.07}]}, {"quantity": "the peak of the total cross section for ionisation by electrons, in Å²", "methods_and_checks": ["The binary-encounter-Bethe (BEB) model, on PySCF's Hartree–Fock orbitals with its threshold moved to DFT's ionisation energy, or on G₀W₀'s levels from ωB97X-D3(BJ). Both have core potentials beyond Ne. On 1 measured peak cross section of a transition metal's compound, BEB on Hartree–Fock's levels is off by 0.30 Å² (2.0%), but that is too few to judge."], "members": [{"member": "Ru(MeCp)2", "BEB on Hartree–Fock's levels": 33.5, "BEB on G₀W₀'s levels": 38.4}, {"member": "Ru(MeCp)H", "BEB on Hartree–Fock's levels": 19.7, "BEB on G₀W₀'s levels": 23.1}, {"member": "RuH2", "BEB on Hartree–Fock's levels": 7.44, "BEB on G₀W₀'s levels": 8.46}], "agreement": {"BEB on G₀W₀'s levels against BEB on Hartree–Fock's levels": {"on_each_member's_sign": {"agree": 3, "disagree": 0}, "on_each_pair's_order": {"agree": 3, "disagree": 0}, "mean_difference": 3.11, "mean_absolute_difference_as_percent_of_the_mean_size": 15.4, "mean_absolute_difference_in_changes_between_members_as_percent_of_their_mean_size": 14.9}}}, {"quantity": "the mean static electronic polarisability, in Å³", "methods_and_checks": ["ωB97M-V without its VV10 term, in PySCF, with all electrons in x2c-TZVPPall and diffuse functions. The polarisability is the electronic part alone, from the dipole in small static fields. The check that follows covers only the members that are marked as within it. On 16 measured polarisabilities (of hydrides, halides, three metallocenes and OsO4), ωB97M-V is off by a mean of 0.31 Å³ (3.6%), which passes the limit of 6% that was set beforehand, as do its trends."], "members": [{"member": "Ru(MeCp)2", "note": "It's within the check.", "ωB97M-V": 23.1}, {"member": "Ru(MeCp)H", "ωB97M-V": 14.9}, {"member": "RuH2", "ωB97M-V": 6.13}]}]}